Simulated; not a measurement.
{"formula": "BaMg5Sb4", "space_group": "P-3m1", "property": "Seebeck coefficient against doping and temperature", "of": {"carriers": "electrons"}, "method": {"name": "Boltzmann equation at a constant relaxation time, on HSE06's bands with spin–orbit coupling, as our own script fitted them to its levels and r²SCAN's", "program": "The DFT code and BoltzTraP2 26.3.1", "known_error": "In our tests on 16 doped crystals with gaps under 1 eV in r²SCAN, it missed 66 measured coefficients by 20 μV/K in the median, and nine in ten by under 70. Our checks add no k-points between the lines that a note describes, so a value can occasionally be off by several times what they show, above all where many bands cross near an edge, as in a supercell."}, "notes": ["Each mass is that of one parabolic band with as many electrons and the same conductivity or Seebeck coefficient. Those are of the electrons alone, and count the undoped crystal's own among them.", "The values without an axis are for grains of all orientations side by side.", "While one sign of carrier conducts, the coefficient depends on how the relaxation time changes with energy, and not on its length. The second set of values has scattering in proportion to the density of states, which in doped crystals missed measurements by more, nearly always falling short, and sometimes had the wrong sign.", "The highest power factor is sought among the dopings of 10¹⁷ to 10²¹ per cm³ that give the coefficient the carriers' own sign, and leave the Fermi level within 0.5 eV of the gap.", "Doping only moves the Fermi level in the static crystal's bands, which is crude at 10²¹ per cm³. Phonon drag and polarons are left out, and whether the crystal can be so doped or so heated isn't calculated.", "The remaining notes are on the crystal's structure and ground state.", "Without spin–orbit coupling, a narrow gap in r²SCAN+rVV10 of a compound of Sb, Te, Hg or Tl can be too wide as well as too narrow.", "With spin–orbit coupling a gap in r²SCAN+rVV10 is usually too narrow, so it needn't be nearer the real one than the gap without."], "caution": "Some of these results are doubtful; see the notes after them.", "values": {"net_doping_per_cm3": [1e+18, 1e+19, 1e+20, 1e+21], "seebeck_coefficient_microvolt_per_K": {"300 K": [-477, -282, -113, -25], "600 K": [-562, -369, -181, -49], "900 K": [-340, -409, -225, -72]}, "seebeck_coefficient_with_scattering_by_density_of_states_microvolt_per_K": {"300 K": [-428, -236, -82, -11], "600 K": [-508, -324, -144, -23], "900 K": [-147, -356, -185, -36]}, "seebeck_coefficient_by_axis_microvolt_per_K": {"a": {"300 K": [-477, -283, -114, -24], "600 K": [-566, -371, -183, -48], "900 K": [-436, -415, -228, -71]}, "c": {"300 K": [-474, -280, -110, -35], "600 K": [-536, -357, -166, -58], "900 K": [-5, -371, -208, -75]}}, "conductivity_over_relaxation_time_1e18_per_ohm_m_s": {"300 K": [0.095, 0.95, 9.3, 78], "600 K": [0.093, 0.92, 9.0, 77], "900 K": [0.19, 0.9, 8.7, 75]}, "conductivity_over_relaxation_time_by_axis_1e18_per_ohm_m_s": {"a": {"300 K": [0.12, 1.2, 12, 100], "600 K": [0.12, 1.2, 12, 100], "900 K": [0.22, 1.2, 11, 100]}, "c": {"300 K": [0.045, 0.45, 4.3, 26], "600 K": [0.042, 0.41, 3.9, 27], "900 K": [0.13, 0.38, 3.5, 26]}}, "undoped_seebeck_coefficient_microvolt_per_K": {"300 K": -87, "600 K": -167, "900 K": -176}, "undoped_seebeck_coefficient_with_scattering_by_density_of_states_microvolt_per_K": {"300 K": 651, "600 K": 194, "900 K": 33}, "undoped_seebeck_coefficient_by_axis_microvolt_per_K": {"a": {"300 K": -676, "600 K": -427, "900 K": -326}, "c": {"300 K": 733, "600 K": 322, "900 K": 187}}, "undoped_conductivity_over_relaxation_time_1e18_per_ohm_m_s": {"300 K": 6.7e-06, "600 K": 0.01, "900 K": 0.16}, "undoped_conductivity_over_relaxation_time_by_axis_1e18_per_ohm_m_s": {"a": {"300 K": 5.9e-06, "600 K": 0.01, "900 K": 0.17}, "c": {"300 K": 8.4e-06, "600 K": 0.011, "900 K": 0.14}}, "undoped_carriers_of_each_sign_per_cm3": {"300 K": 36000000000000.0, "600 K": 6.5e+16, "900 K": 1.1e+18}, "fermi_level_above_the_conduction_band_bottom_eV": {"300 K": [-0.08, -0.01, 0.08, 0.4], "600 K": [-0.21, -0.09, 0.06, 0.39], "900 K": [-0.32, -0.18, 0.01, 0.38]}, "conductivity_mass_in_electron_masses": {"300 K": [0.3, 0.3, 0.3, 0.36], "600 K": [0.31, 0.31, 0.31, 0.37], "900 K": [0.32, 0.32, 0.32, 0.37]}, "seebeck_mass_in_electron_masses": {"300 K": [0.88, 0.88, 0.9, 0.84], "600 K": [0.88, 0.88, 0.87, 0.83], "900 K": [0.86, 0.86, 0.85, 0.82]}, "highest_power_factor_over_relaxation_time_1e10_W_per_m_K2_s": {"300 K": 12, "600 K": 31, "900 K": 51}, "doping_at_that_power_factor_per_cm3": {"300 K": 8e+19, "600 K": 2e+20, "900 K": 3e+20}, "seebeck_coefficient_at_that_power_factor_microvolt_per_K": {"300 K": -128, "600 K": -147, "900 K": -151}, "gap_of_these_bands_eV": 0.65}, "structure": {"cell": {"a": 4.663, "c": 15.392}, "sites": [["Ba", "1a", 0, 0, 0], ["Mg", "1b", 0, 0, 0.5], ["Mg", "2d", "1/3", "2/3", 0.2043], ["Mg", "2d", "1/3", "2/3", 0.6674], ["Sb", "2d", "1/3", "2/3", 0.3939], ["Sb", "2d", "1/3", "2/3", 0.8554]], "relaxed_in": "r²SCAN+rVV10", "starting_structure": "a calculated one, made by putting other elements into a structure from the Materials Project or the Crystallography Open Database and relaxing it with the learned potential PET-OMat"}, "ground_state": {"method": "r²SCAN+rVV10", "program": "dft", "energy_above_hull_meV_per_atom": 12, "magnetic_order": "none"}, "notes_on_the_results": {"notes": ["The bands are r²SCAN's, corrected by a fit to HSE06's own levels at 37 k-points. Near the edges the fit misses a point that is left out of it by about 5 meV, on average.", "The bands have a gap of 0.65 eV, against a gap of 0.59 eV in r²SCAN with spin–orbit coupling.", "The sums count the calculated bands' states within 1.2 eV of the band edges, with BoltzTraP2's limit on the Fermi function's argument (fd._FD_XMAX) set to 60. For the second set, our script finds the mean squared velocity at each energy in bins of 0.005 meV, on up to eight randomly shifted k-meshes.", "BoltzTraP2 interpolated the bands from 318 k-points that symmetry leaves distinct, and misses further points near the edges by about 1 meV. The crystal's lattice planes lie up to 15.4 Å apart, so each k-point near a band edge was put on a line of 12 across the zone, at right angles to those planes. As a check, the sums were repeated with lines of half as many, and with a Fourier series that is smoother from one line to the next, each time with other random shifts. That changes the given tables of Seebeck coefficients and conductivities by 2% or less, with a coefficient's size taken as at least 86 μV/K and at most 500.", "The undoped crystal's own electrons and holes change the coefficient by 10 μV/K or more up to 10¹⁸ per cm³ at 900 K, and the second set's often at heavier doping and lower temperature too. Those values hang on the gap, and on giving electrons and holes the same relaxation time.", "The undoped values hang on the gap, and the coefficient above all on the assumption that electrons and holes have the same relaxation time. At 300, 600 and 900 K the two sets disagree even in its sign, so the bands alone don't settle it. At 300 and 600 K they hold only for a perfect crystal, since a real one's defects can outnumber so few carriers."]}, "run_times": {"this_property": ["r²SCAN single point, 2 runs (10 atoms): 4 s (36 k-points) and 7 s (192 k-points) on 4 vCPUs (AMD EPYC).", "r²SCAN single point with band energies (10 atoms, 98 k-points, bands at 69 k-points): 10 s on 16 vCPUs (Intel Xeon).", "r²SCAN single point with band energies, 2 runs (10 atoms, 98 k-points): 8 s (bands at 15 k-points) and 10 s (bands at 26 k-points) on 4 vCPUs (AMD EPYC).", "r²SCAN+SOC single point with band energies, 5 runs (10 atoms, 98 k-points): from 12 s (bands at 18 k-points) to 37 s (bands at 78 k-points) on 16 vCPUs, summing to 94 s.", "Gaussian-process model of a hybrid's correction to the bands, 3 runs: 1 to 3 s each on 4 vCPUs (AMD EPYC), summing to 5 s.", "HSE06+SOC single point with band energies, 4 runs (10 atoms, 36 k-points, light settings): from 97 s (bands at 6 k-points) to 4.0 min (bands at 9 k-points) on 32 vCPUs (Intel Xeon), summing to 11 min.", "r²SCAN+SOC single point with band energies, 2 runs (10 atoms, 98 k-points, bands at 77 k-points): 41 to 50 s each on 16 vCPUs (Intel Xeon).", "BoltzTraP2, band interpolation and Boltzmann transport, 3 runs (10 atoms, 10 bands): from 9 s (258 irreducible k-points) to 11 s (318 irreducible k-points) on 4 vCPUs (AMD EPYC), summing to 30 s.", "Together these used 6.8 vCPU-hours."]}}